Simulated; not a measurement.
{"property": "adsorption energy", "adsorbate": "Ti(OiPr)4", "adsorbate_name": "tetraisopropoxotitanium", "adsorbate_formula": "C12H28O4Ti", "surface": "bare monoclinic HfO₂(-111)", "series": ["Adsorption of compounds of Ti on bare monoclinic HfO₂(-111), changing the ligands", "Adsorption of Ti(OiPr)4 on bare oxides, changing the oxide", "Adsorption of Ti(OiPr)4 on monoclinic HfO₂(-111), changing how the surface is ended"], "definition": "The energy of the slab with one adsorbate, less those of the relaxed clean slab and the free adsorbate, so that a negative one means binding. It has no zero-point, thermal or spin–orbit term.", "method": "Plane-wave PAW DFT, with a dipole correction and Gaussian smearing of 0.01 eV, extrapolated to none. r²SCAN+rVV10 relaxed the slabs at a cutoff of 570 eV with the Γ point. rev-vdW-DF2, RPBE-D3, HSE06-D3 and ωB97M-V are self-consistent single points on those structures, at 510 eV (570 for ωB97M-V). D3 is the dftd3 library's, with zero damping for RPBE and Becke–Johnson damping for HSE06. The free adsorbate is in a box, at Γ, relaxed from a conformer that the learned potential OrbMol chose. The DFT code's cutoffs are the middle of a smooth edge, and its single points have its search for lower electronic states. The slab's runs have no spin, and that with the adsorbate was tested for a magnetic state.", "slab": "The slab was cut from the bulk crystal, with 3 trilayers, of which the lowest is held. Its back is bare and relaxed. Its pattern was then repeated in a wider cell. Its cell has 96 O and 48 Hf, and one adsorbate on one side, which is 0.57 per nm².", "search": "The learned potential PET-MAD with D3 and another learned potential proposed poses from 240 starts and 48 further moves. DFT took a few steps in 10 trials, and went on to relax 2. The search was for the whole molecule, and didn't look for its reactions, whose products may lie much lower. Starts were put in contact, so a barrier may lie between the gas and a structure here.", "known_errors": "Against 25 measured energies of small molecules on bare MgO, TiO₂ and ZnO, r²SCAN+rVV10 passed our check. It missed them by 0.12 eV on average (20% of their mean), always binding too strongly, and changes between like cases by 0.08 eV (23%). The other methods' errors in the energies were 9% in rev-vdW-DF2, 17% in RPBE-D3, 24% in HSE06-D3 and 19% in ωB97M-V. None of those adsorbates had Ti, so this case counts as unchecked. In 76 adsorptions of molecules on silicon and, less often, its oxide and nitride, mostly weak ones, the mean differences from our values corrected to CCSD(T) were 8% (0.05 eV) for r²SCAN+rVV10, 10% for rev-vdW-DF2, 12% for ωB97M-V, 15% for RPBE-D3 and 17% for HSE06-D3. In 70 random cases, two searches that were at least as thorough as this one differed by over 0.05 eV in five (by up to 1.2 eV, or about 50%), and in a sixth only one of them found a minimum with the molecule whole. So a lower structure is missed in a few per cent or more. In 25 cases, 1.3 to 2 times the area moved the energy by 0.02 eV on average (1%), and 0.19 at most. In 27 cases on nine crystalline faces, a slab half as thick again moved it by 0.01 eV on average (1%) and 0.08 at most, but on rutile TiO₂(110) the thickness moved it by up to 0.3 eV (12%).", "adsorption_energy_eV": {"r²SCAN+rVV10": -3.94, "rev-vdW-DF2": -3.22, "RPBE-D3": -2.91, "HSE06-D3": -4.07, "ωB97M-V": -4.09}, "agreement": "The 5 functionals agree on the sign. They span 1.18 eV, or 30% of r²SCAN+rVV10's value.", "log10_of_the_desorption_rate_per_s": {"about": "Only an estimate, which takes the binding energy for the barrier. Its prefactor of 1e16 per second is assumed, and could be off by two or three powers of ten. Each 0.1 eV of error in the energy is about another, and r²SCAN+rVV10 mostly binds too strongly, so the true rate is probably higher, and may lie outside the range. A reaction may come first.", "150 °C": {"r²SCAN+rVV10": -31, "range_over_the_functionals": [-33, -19]}, "300 °C": {"r²SCAN+rVV10": -19, "range_over_the_functionals": [-20, -10]}}, "in_r²SCAN+rVV10": {"geometry": {"about": "A bond here is a distance within 0.4 Å of the sum of two covalent radii, or 0.3 Å with H.", "binding": "Its Ti is bonded to 1 O of the surface; 3 of its O are each bonded to 1 Hf of the surface.", "bonds_to_the_surface": {"adsorbate Ti (which had bonds to 4 O) to surface O (which had bonds to 3 Hf)": {"ang": [1.97], "bond_index_ICOBI": [0.56]}, "adsorbate O (which had bonds to 1 C and 1 Ti) to surface Hf (which had bonds to 6 O)": {"ang": [2.23, 2.27, 2.28], "bond_index_ICOBI": [0.42, 0.36, 0.33]}}, "height_of_its_lowest_O_over_the_outermost_O_ang": 0.89, "its_most_changed_bonds_free_and_adsorbed_ang": {"Ti–O": [[1.801, 1.952], [1.814, 1.941], [1.806, 1.869], [1.796, 1.806]], "C–O": [[1.413, 1.451], [1.413, 1.45], [1.412, 1.442], [1.41, 1.42]]}, "largest_move_in_the_slab_but_for_H_ang": {"O": 0.27}, "shortest_distance_to_its_periodic_images_ang": 4.35}, "parts_of_the_energy_eV": {"straining_the_slab": 0.61, "straining_the_adsorbate": 1.19, "between_its_periodic_images_without_the_slab": 0.0, "joining_the_two_in_those_shapes": -5.74}, "rVV10's_term_within_the_whole_eV": -1.19, "bader_charges_e": {"net_on_the_adsorbate's_atoms": -0.03, "at_its_closest_bonds_before_and_after": {"adsorbate Ti (which had bonds to 4 O)": [2.27, 2.3], "surface O (which had bonds to 3 Hf)": [-1.39, -1.34], "adsorbate O (which had bonds to 1 C and 1 Ti)": [-1.16, -1.2], "surface Hf (which had bonds to 6 O)": [2.69, 2.73]}}, "dipole_of_the_free_adsorbate_debye": 1.78, "shift_of_the_vacuum_level_on_adsorption_eV": -1.33, "other_relaxed_structures": [{"binding": "Its Ti is bonded to 1 O of the surface; 3 of its O are each bonded to 1 Hf of the surface.", "closest_bonds": ["adsorbate Ti (which had bonds to 4 O) to surface O (which had bonds to 3 Hf), 1.98 Å", "adsorbate O (which had bonds to 1 C and 1 Ti) to surface Hf (which had bonds to 6 O), 2.24 Å"], "energy_from_the_same_zero_eV": -3.88}], "structure": {"about": "In Å, from the slab's nearest atom, with z along the outward normal.", "cell_ang": [[14.53, 0.0, 0.0], [-5.945, 12.018, 0.0], [0.0, 0.0, 33.0]], "adsorbate": ["Ti -0.17 0.12 1.96", "C -0.05 -1.24 5.80", "C -0.82 -0.12 5.10", "C -0.61 1.20 5.84", "O -0.45 0.03 3.74", "H -0.31 -2.22 5.40", "H 1.03 -1.09 5.71", "H -0.31 -1.23 6.86", "H -1.88 -0.38 5.12", "H 0.45 1.45 5.87", "H -1.16 2.01 5.36", "H -0.97 1.10 6.87", "C -1.22 -3.38 3.17", "C 0.09 -2.77 2.72", "C 1.11 -3.82 2.30", "O -0.16 -1.81 1.67", "H -1.94 -2.61 3.44", "H -1.65 -3.98 2.37", "H -1.06 -4.04 4.03", "H 0.53 -2.20 3.54", "H 1.97 -3.34 1.84", "H 1.45 -4.36 3.19", "H 0.65 -4.56 1.64", "C 2.86 0.53 3.62", "C 2.43 1.66 2.71", "C 2.03 2.93 3.43", "O 1.33 1.23 1.86", "H 3.75 0.83 4.18", "H 2.07 0.30 4.34", "H 3.09 -0.35 3.02", "H 3.25 1.88 2.03", "H 1.24 2.74 4.15", "H 1.68 3.68 2.71", "H 2.89 3.34 3.96", "C -1.63 3.27 2.81", "C -2.46 2.17 2.18", "C -3.34 1.39 3.14", "O -1.62 1.29 1.40", "H -2.28 3.92 3.40", "H -1.13 3.88 2.05", "H -0.88 2.84 3.47", "H -3.15 2.61 1.45", "H -4.13 2.04 3.51", "H -3.79 0.54 2.62", "H -2.77 1.03 3.99"], "nearest_atoms_of_the_slab": ["O 0.00 0.00 0.00", "Hf -1.51 1.38 -0.82", "O -3.48 1.88 -0.68", "Hf -0.60 -2.10 -0.54", "Hf 2.00 1.10 -0.31", "O -4.45 -0.42 0.52", "O -0.44 -4.19 -0.49", "O -0.17 5.54 0.52", "O 3.91 1.88 -0.39", "O 2.89 -0.50 0.50", "Hf -3.59 4.01 -0.70", "O -5.38 3.29 0.10", "O -2.46 -2.81 0.07", "O 1.95 3.34 0.04", "O 1.45 -2.57 -0.70", "Hf 1.52 -4.66 -0.95", "O -1.57 3.49 -0.64", "Hf -2.40 -4.96 -0.41", "O -1.50 -6.46 0.53", "O 2.91 -5.95 -0.04", "Hf -5.36 1.06 -0.42", "Hf 0.34 4.29 -0.93", "O -2.09 -0.60 -1.35", "O 4.87 -2.75 0.06", "Hf 3.73 4.03 -0.67", "Hf 3.32 -1.72 -0.96", "O 0.36 2.06 -1.55", "O 0.85 -6.60 -1.44"]}}, "orbital_levels_from_the_vacuum_eV": {"about": "A thin slab's edges differ from a thick crystal's, and may be those of either face. An empty level within 1.2 eV of the vacuum is left out.", "r²SCAN+rVV10": {"clean_slab_over_the_whole_zone": {"highest_filled": -6.84, "lowest_empty": -2.35}, "free_adsorbate": {"highest_filled": -6.15, "lowest_empty": -1.46}, "with_the_adsorbate_on_the_mesh": {"highest_filled": -5.52, "lowest_empty": -2.41, "shares_of_those_on_the_adsorbate": [0.0, 0.93]}}, "HSE06": {"clean_slab_over_the_whole_zone": {"highest_filled": -7.52, "lowest_empty": -1.91}, "free_adsorbate": {"highest_filled": -6.95}, "with_the_adsorbate_on_the_mesh": {"highest_filled": -6.23, "lowest_empty": -1.92, "shares_of_those_on_the_adsorbate": [0.0, 0.93]}}}, "runs_below": "They are those on the slab with its adsorbate, and any that ran out of memory. The references' had like inputs, and are left out with their warnings. The first steps were stopped after six on purpose, which the DFT code can call a failure.", "run_times": ["relaxations with a learned potential, and not DFT (189 atoms): 68 s on one shared H100.", "search for poses with the learned potential PET-MAD-S 1.6.0 and D3 (189 atoms): 3,947 s on 16 vCPUs (AMD EPYC).", "r²SCAN+rVV10 first steps from several poses in the DFT code, 3 runs (189 atoms): 655 to 1,492 s each on 8 vCPUs (AMD EPYC).", "r²SCAN+rVV10 relaxation, 2 runs (189 atoms): 380 to 765 s each on 8 vCPUs (AMD EPYC).", "r²SCAN+rVV10 single point, 2 runs (189 atoms): 359 to 602 s each on 16 vCPUs (AMD EPYC).", "run in the DFT code that needed more memory: 299 s on 8 vCPUs (AMD EPYC).", "rev-vdW-DF2 and RPBE single points (189 atoms): 211 s on 8 vCPUs (AMD EPYC).", "HSE06 single point (189 atoms): 31 s on one H200.", "ωB97M-V single point (189 atoms): 60 s on one H200."]}